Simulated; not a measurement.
{"formula": "MnPt", "space_group": "P4/mmm", "property": "relaxed structure and ground state", "method": {"name": "PBEsol", "program": "dft", "in_general": "The crystal is relaxed with density functional theory in a plane-wave PAW code, using PBEsol, a GGA functional, with spin. DFT starts from a learned potential's guess (PET-MAD or PET-OMat) where that lies near the starting structure, and from the starting structure too where the guess goes far. A few collinear magnetic orders are tried wherever a moment survives, and the relaxation keeps the starting symmetry unless such an order lowers it. All this is at 0 K, for perfectly ordered crystals, without zero-point energy, spin–orbit coupling, a Hubbard U or long-range dispersion forces."}, "values": {"volume_Å3_per_atom": 13.96, "density_g_per_cm3": 14.87, "formation_energy_eV_per_atom": -0.38, "band_gap_eV": 0.0, "magnetic_order": "antiferromagnetic", "net_spin_moment_μB_per_formula_unit": 0.0, "largest_atomic_spin_moment_μB": 3.53}, "structure": {"cell": {"a": 2.754, "c": 3.681}, "sites": [["Mn", "1a", 0, 0, 0], ["Pt", "1d", 0.5, 0.5, 0.5]], "relaxed_in": "PBEsol", "starting_structure": "a measured one from the Crystallography Open Database", "before_relaxation": {"space_group": "P4/mmm", "cell": {"a": 2.83, "c": 3.66}, "sites": [["Mn", "1a", 0, 0, 0], ["Pt", "1d", 0.5, 0.5, 0.5]]}}, "measured": ["Measured at an unlisted temperature: a = 2.830 Å and c = 3.660 Å (Philosophical Magazine, Serie 8 10, 291, 1964; COD 1523307). The relaxed volume is 4.8% smaller."], "notes_on_the_results": {"notes": ["Relaxed MnPt: space group P4/mmm, 2 atoms in the primitive cell, 13.96 Å³ per atom, 14.87 g/cm³", "Neighbours: Mn has 8 Pt at 2.68 Å and 4 Mn at 2.75 Å [cuboctahedron]. Pt has 8 Mn at 2.68 Å and 4 Pt at 2.75 Å [cuboctahedron].", "Formation energy: −0.380 eV per atom, from α-Mn (space group I-43m, taken as ferrimagnetic, unlike the real metal) and fcc Pt (space group Fm-3m).", "Magnetism: antiferromagnetic, with no net moment. Spins are opposed in all of the Mn–Mn pairs at 2.75 Å and in none at 3.68 Å. The spins form alternating (110) layers, 1.9 Å apart. The moments within atomic spheres, whose radii are about 0.4 of each atom's shortest bond and so grow with it, are Mn ±3.53 μB.", "This is the lowest state found from 14 collinear starts. On one structure close to the final one, rougher runs with fewer k-points give the states these energies in meV per Mn, by the share of Mn–Mn pairs that are opposed: this order (all at 2.75 Å and none at 3.68 Å), −420; all at 2.75 Å and all at 3.68 Å, −338; half at 2.75 Å and all at 3.68 Å, −83; none at 2.75 Å and all at 3.68 Å, −82; parallel, 0. With each relaxed and with the full k-points, this state lies 380 meV per Mn below parallel spins.", "Band gap (PBEsol): none, so it is a metal. Its electrons could fill whole bands, but these overlap the next by at least 1.69 eV. The density of states at the Fermi level, averaged over about 0.1 eV, is 0.13 per eV per atom."]}, "run_times": {"this_calculation": ["PBEsol single point, 19 runs (spin-polarised): from 4 s (2 atoms, 288 k-points) to 11 s (8 atoms, 512 k-points, light settings) on 4 vCPUs (AMD EPYC), summing to 1.9 min.", "PBEsol relaxation, 4 runs (spin-polarised): from 11 s (2 atoms, 2,880 k-points, 5 steps) to 19 s (2 atoms, 7,220 k-points, 5 steps) on 4 vCPUs (AMD EPYC), summing to 56 s.", "PBEsol relaxation (4 atoms, 3,718 k-points, spin-polarised, 5 steps): 8 s on 16 vCPUs (AMD EPYC).", "PBEsol single point (2 atoms, 1,936 k-points, spin-polarised, light settings): 4 s on 4 vCPUs (AMD EPYC).", "PBEsol single point with band energies (4 atoms, 3,718 k-points, bands at 322 k-points, spin-polarised): 22 s on 4 vCPUs (AMD EPYC).", "Together these used 15 vCPU-minutes."]}}